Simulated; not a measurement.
{"formula": "Li2RuCdH6", "space_group": "Cm", "property": "Mössbauer parameters", "of": {"nucleus": "99Ru"}, "method": {"name": "r²SCAN", "program": "dft", "known_error": "In our tests its isomer shifts missed 11 measured ones by 0.06 mm/s on average, of a range of 1.9."}, "notes": ["The parameters are for atoms at rest. Velocities are for the γ ray of 89.4 keV. The coupling is eQVzz, for the excited level's tabulated quadrupole moment Q of +231 mb (Stone, IAEA, INDC(NDS)-0833, 2021).", "The isomer shift is against Ru metal, from the density at the nucleus by a straight line that is fitted to the measured shifts of 11 sites. Four of those are complex ions, which we calculated in salts of our own choice. We haven't compared this nucleus's calculated couplings with measured ones.", "Where the asymmetry is near 1, the signs and Vzz's axis say little.", "The remaining notes are on the crystal's structure and ground state.", "The gap in r²SCAN is typically 20 to 30% too narrow, by our tests."], "structure": {"cell": {"a": 6.802, "b": 7.788, "c": 5.23, "beta": 104.77}, "sites": [["Li", "4b", 0, 0.2472, 0], ["Ru", "2a", 0.2514, 0, 0.9943], ["Cd", "2a", 0.2868, 0, 0.5062], ["H", "2a", 0.0101, 0, 0.0269], ["H", "2a", 0.5004, 0, 0.9885], ["H", "4b", 0.1738, 0.1586, 0.768], ["H", "4b", 0.3019, 0.1736, 0.1995]], "relaxed_in": "r²SCAN", "starting_structure": "a calculated one from the Alexandria database"}, "values": {"sites": {"Ru": {"isomer_shift_mm_per_s": -0.22, "quadrupole_coupling_mm_per_s": 0.62, "Vzz_1e21_V_per_m2": 8.03, "asymmetry": 0.95, "Vzz_axis": "at 75° to its shortest bond (to H)"}}}, "ground_state": {"method": "r²SCAN", "program": "dft", "energy_above_hull_meV_per_atom": 15, "magnetic_order": "none"}, "notes_on_the_results": {"notes": ["By Löwdin's projections, Ru's d orbitals hold 7.81 electrons, and dxy + dx²−y² − (dxz + dyz)/2 − dz² is +0.05, with z along the axis of Vzz. These counts move charge from anions to cations, so they compare only between sites with like neighbours, and to about 0.03 electron. A positive imbalance makes Vzz more positive, but uneven p orbitals, which aren't counted, often outweigh it.", "The remaining notes are on the crystal's structure and ground state.", "The crystal's relaxation began in space group P1 with 10 atoms in the primitive cell, and ended within 0.03 Å of the higher symmetry of space group Cm."]}, "run_times": {"this_property": ["r²SCAN single point with electric field gradients (10 atoms, 315 k-points): 10 s on 16 vCPUs (Intel Xeon).", "r²SCAN single point (10 atoms, 315 k-points): 14 s on 16 vCPUs (Intel Xeon).", "Together these used 6.4 vCPU-minutes."]}}